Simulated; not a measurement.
{"reaction": "[Cu(OiPr)]2 → 2 Cu(OiPr)", "what": "Splitting the dimer of isopropoxocopper, in the gas", "ligands": {"OiPr": "isopropoxo"}, "about": "Each species is calculated as one uncharged molecule in vacuum, in its lowest form found, whatever its form in a real solid, liquid or vapour. Molecules are chosen to fill series, and some have never been made.", "series": ["Splitting the dimer of M(OiPr), in the gas", "Splitting the dimer of CuZ, in the gas"], "method": {"program": "The DFT code, in Gaussian basis sets, with all electrons and scalar relativity (X2C).", "structures": "Shapes, conformers and spins were searched with the learned potential OrbMol-v2. The lowest few of each spin were then relaxed in PBE0-D3(BJ), which also gave the harmonic vibrations. That used x2c-TZVPPall on C and H, and the energies' basis on other atoms.", "energies": "Single points on those structures, each with a search for lower electronic states, in x2c-TZVPPall (quadruple zeta from K on) with added diffuse functions, and with no counterpoise correction. Open shells are unrestricted, and so is a singlet where that lowers it. Each species has the spin that is lowest in ωB97M-V, which is the main method. ωB97M(2) is a double hybrid. Its second-order term can fail badly for a partly filled d shell, above all in the first row.", "CCSD(T)": "On restricted Hartree–Fock orbitals, in x2c-TZVPPall, plus MP2's change on going to x2c-QZVPPall with added diffuse functions. Hf to Hg instead have cc-pwCVTZ-PP and cc-pwCVQZ-PP, with core potentials. The valence is correlated, with any shells just under it, and the rest is frozen. It isn't extrapolated to a complete basis.", "thermal_terms": "An ideal gas at 1 bar, of rigid rotors with PBE0-D3(BJ)'s unscaled harmonic vibrations. The entropy of modes under about 100 cm⁻¹ is damped by Grimme's formula. Only one conformer counts, so entropies and free energies of floppy molecules are rough. All the methods share these terms, and the spin–orbit shift.", "charges_and_bond_orders": "Intrinsic charges and spin populations come from the DFT code's own form of intrinsic atomic orbitals, and bond orders are Wiberg–Mayer indices in similar orbitals.", "spin_orbit_coupling": "Only degenerate radicals' first-order lowering is counted, from their PBE0 orbitals, or for a free atom from the DFT code's built-in PBE atom."}, "check_against_measurements": "This reaction counts as unchecked, as the check had too few cases like it. On 20 measured enthalpies of splitting dimers (halides of Li, Na, K, Al, Ga, In, Sn and Fe, and Al2Me6), ωB97M-V is off by a mean of 5 kJ/mol (3.1%), and passes the marks that were set beforehand.", "check_of_the_search": "Of 139 random reactions that were searched again, with 2.5 times the effort and other random starts, 0 of 263 species and 2 of 32 saddles came out over 4 kJ/mol lower. The largest fall in a barrier was 41 kJ/mol (13%). The reaction enthalpies moved by a mean of 0.1 kJ/mol (0.04%). That leaves out 1 whose repeat hadn't ended.", "doubts": ["Some of these results are doubtful; see the notes after them."], "products_less_reactants": {"enthalpy_at_298_K_kJ_per_mol": {"ωB97M-V": 217.3, "PBE0-D3(BJ)": 219.0, "r²SCAN-D4": 243.5, "ωB97M(2)": 245.6, "CCSD(T)": 252.6}, "agreement": "The 5 values agree on its sign. They span 35 kJ/mol, or 16% of ωB97M-V's.", "its_parts_kJ_per_mol": {"ωB97M-V electronic energy": 220.7, "spin–orbit shift": 0.0, "PBE0-D3(BJ) zero-point energy": -3.5, "heating to 298 K": 0.1}, "PBE0-D3(BJ)_entropy_at_298_K_J_per_mol_K": 186, "ωB97M-V_Gibbs_energy_at_1_bar_kJ_per_mol": {"298 K": 162, "500 K": 122, "700 K": 84}, "D3(BJ)_dispersion's_part_of_PBE0's_value_kJ_per_mol": 17.9}, "ceilings_on_the_rate": {"method": "A rough ceiling, as no path was searched: the equilibrium constant, times the rate at which the two products would rejoin if every collision of hard spheres 5 Å across did so, and at most kT/h. A barrier to rejoining, a change of spin or the need to line up makes the real rate lower, perhaps by powers of ten. It's the forward rate alone, in the high-pressure limit, so a small molecule at a reactor's pressure can be far slower, and a surface far faster. The rates aren't checked against measurements, and an error of 10 kJ/mol changes one 8-fold at 300 °C. The methods share their entropies, whose error can be tenfold too, and isn't in the spread.", "200 °C": {"log10_of_the_rate_per_s": {"ωB97M-V": -4.7, "PBE0-D3(BJ)": -4.9, "r²SCAN-D4": -7.6, "ωB97M(2)": -7.8, "CCSD(T)": -8.6}, "spread_across_methods_in_powers_of_ten": 3.9, "in_ωB97M-V": {"set_by": "the products' parting", "ΔH_kJ_per_mol": 215, "log10_of_the_prefactor_of_exp(−ΔH/RT)_per_s": 19.0}}, "300 °C": {"log10_of_the_rate_per_s": {"ωB97M-V": -0.5, "PBE0-D3(BJ)": -0.7, "r²SCAN-D4": -2.9, "ωB97M(2)": -3.1, "CCSD(T)": -3.7}, "spread_across_methods_in_powers_of_ten": 3.2, "in_ωB97M-V": {"set_by": "the products' parting", "ΔH_kJ_per_mol": 213, "log10_of_the_prefactor_of_exp(−ΔH/RT)_per_s": 18.9}}, "400 °C": {"log10_of_the_rate_per_s": {"ωB97M-V": 2.4, "PBE0-D3(BJ)": 2.3, "r²SCAN-D4": 0.4, "ωB97M(2)": 0.2, "CCSD(T)": -0.3}, "spread_across_methods_in_powers_of_ten": 2.7, "in_ωB97M-V": {"set_by": "the products' parting", "ΔH_kJ_per_mol": 212, "log10_of_the_prefactor_of_exp(−ΔH/RT)_per_s": 18.8}}}, "species": [{"species": "[Cu(OiPr)]2", "name": "isopropoxocopper dimer", "formula": "C6H14Cu2O2", "spin": "singlet", "spins_tried": ["singlet", "quintet"], "starts_relaxed": {"by the learned potential": 70, "by DFT, until clearly higher": 6}, "in_PBE0-D3(BJ)": {"bonds_to_the_centre": [{"ligand": "OiPr", "count": 1, "binds": "bridging", "distances_Å": {"Cu–O": [1.89, 1.902]}, "sum_of_those_bonds'_orders": 0.71, "ligand's_intrinsic_charge_e": -0.59}, {"ligand": "OiPr", "count": 1, "distances_Å": {"Cu–O": 1.806}, "bond_order": 0.44, "relaxed_force_constant_N_per_m": 251, "ligand's_intrinsic_charge_e": -0.68}], "distance_between_the_centres_Å": 2.326, "bond_order_between_the_centres": 0.09, "centre's_charge_e": {"intrinsic": 0.67, "Bader": 0.59}, "dipole_moment_D": 4.07, "highest_filled_level_eV": -5.7, "orbital_gap_eV": 4.21, "zero_point_energy_kJ_per_mol": 512.2, "entropy_at_298_K_J_per_mol_K": 492, "strongest_harmonic_infrared_bands_[cm⁻¹,km/mol]": [[1003, 66], [1190, 75], [1198, 107], [2928, 73], [3097, 85]], "atoms_Å": "Cu 0.000 0.000 0.000; C 2.084 2.505 -1.064; C 1.140 1.800 -2.016; C 1.822 0.655 -2.739; O 0.000 1.370 -1.302; H 2.458 1.795 -0.317; H 1.568 3.311 -0.543; H 2.943 2.923 -1.593; H 0.791 2.526 -2.762; H 2.673 1.007 -3.326; H 2.189 -0.080 -2.015; H 1.124 0.151 -3.411; Cu -1.333 0.152 -1.900; C -1.098 -1.890 0.398; C -2.379 -1.960 -0.473; C -3.557 -1.422 0.329; O -2.283 -1.372 -1.714; H -1.086 -0.925 0.999; H -0.205 -2.070 -0.222; H -1.080 -2.638 1.195; H -2.540 -3.043 -0.621; H -3.678 -1.937 1.286; H -3.412 -0.353 0.520; H -4.473 -1.537 -0.249"}}, {"species": "Cu(OiPr)", "name": "isopropoxocopper", "formula": "C3H7CuO", "spin": "singlet", "spins_tried": ["singlet", "triplet"], "starts_relaxed": {"by the learned potential": 30, "by DFT, until clearly higher": 4}, "in_PBE0-D3(BJ)": {"bonds_to_the_centre": [{"ligand": "OiPr", "count": 1, "distances_Å": {"Cu–O": 1.774}, "bond_order": 0.68, "relaxed_force_constant_N_per_m": 278, "ligand's_intrinsic_charge_e": -0.59}], "centre's_charge_e": {"intrinsic": 0.58, "Bader": 0.55}, "dipole_moment_D": 3.11, "highest_filled_level_eV": -6.37, "orbital_gap_eV": 3.84, "zero_point_energy_kJ_per_mol": 254.4, "entropy_at_298_K_J_per_mol_K": 339, "strongest_harmonic_infrared_bands_[cm⁻¹,km/mol]": [[1002, 45], [1197, 89], [1334, 48], [3097, 81], [3130, 46]], "atoms_Å": "Cu 0.000 0.000 0.000; C 0.784 -2.805 -1.414; C 0.553 -1.530 -2.207; C 1.863 -0.823 -2.510; O -0.373 -0.686 -1.593; H 1.426 -3.507 -1.952; H -0.166 -3.294 -1.198; H 1.270 -2.563 -0.461; H 0.095 -1.813 -3.169; H 2.363 -0.554 -1.571; H 1.678 0.094 -3.071; H 2.543 -1.456 -3.086"}}], "notes_on_the_results": {"doubts": ["ωB97M-V's reaction energy is 35 kJ/mol below CCSD(T)'s 256 (both electronic), so the main value is unsure."], "remarks": ["The dimer is bridged by 1 OiPr."]}, "run_times": ["search over shapes, conformers and spins, with the learned potential OrbMol-v2, 2 runs (12 to 24 atoms): 31 to 327 s each on 4 vCPUs (AMD EPYC).", "PBE0-D3(BJ) relaxations and vibrations, in the DFT code (24 atoms): 677 s on 32 vCPUs (AMD EPYC).", "single points in four functionals, with PBE0's charges and bond orders, in the DFT code (24 atoms): 195 s on 16 vCPUs (AMD EPYC).", "PBE0-D3(BJ) relaxations and vibrations, in the DFT code (12 atoms): 387 s on 4 vCPUs (AMD EPYC).", "single points in four functionals, with PBE0's charges and bond orders, in the DFT code (12 atoms): 625 s on 4 vCPUs (AMD EPYC).", "CCSD(T) in a triple-zeta basis, and MP2 in a quadruple-zeta one, in the DFT code (24 atoms): 62 s on one H200.", "CCSD(T) in a triple-zeta basis, and MP2 in a quadruple-zeta one, in the DFT code (12 atoms): 117 s on 16 vCPUs (AMD EPYC)."]}